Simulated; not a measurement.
{"formula": "Rh2PtB2", "space_group": "Cc", "property": "relaxed structure and formation energy", "method": {"name": "r²SCAN", "program": "our DFT code", "known_error": "On alloys and other crystals with few anions or none in our tests, it missed measured formation enthalpies by 0.05 eV per atom and volumes by 1.5% on average. Its competing phases and elements may have used any of our builds. Put on one zero, their energies agreed within 0.13 meV per atom in nine of ten, but about one magnetic run in fifty ended in another state."}, "notes": ["DFT took every step of the relaxation. No distortion of lower symmetry was looked for, except any that an order of spins or orbitals brings, so the crystal may be unstable against one.", "The values with spin–orbit coupling rest on a further run, with no atom moved. All the others leave it out. In our tests on six compounds, our DFT code and VASP differed by 0.01 eV per atom on average in the coupling's effect on the formation energy.", "The hull is built from a list of measured and predicted phases of these elements, in the same method. Most of those were relaxed by a learned potential and then loosely by DFT, which in a few left the potential's cell as it was.", "In our tests the cohesive energies of 22 transition metals missed by 0.4 eV per atom on average, and a compound carries its elements' errors in proportion.", "The states at the Fermi level are averaged over about 0.1 eV.", "A label such as Rh1 counts that element's sites, in the structure's order.", "The formation energy is relative to fcc Rh, fcc Pt and α-rhombohedral B.", "Our list of phases has no other structure of this formula, so none was compared."], "caution": "Some of these results are doubtful; see the notes after them.", "values": {"formation_energy_eV_per_atom": -0.313, "energy_above_hull_meV_per_atom": 86, "cohesive_energy_eV_per_atom": 6.1, "band_gap_eV": 0.0, "states_at_fermi_level_per_eV_per_atom": 0.3, "unenhanced_sommerfeld_coefficient_mJ_per_K2_per_mol_of_atoms": 0.7, "density_g_per_cm3": 12.26, "volume_Å3_per_atom": 11.45, "magnetic_order": "none", "formation_energy_with_spin_orbit_eV_per_atom": -0.301, "band_gap_with_spin_orbit_eV": 0.0, "states_at_fermi_level_with_spin_orbit_per_eV_per_atom": 0.3, "dimensions_of_bonding": 3, "is_polar": true, "nearest_neighbours_Å": {"B–B": 1.99, "Rh–B": 2.1, "Pt–B": 2.17}, "neighbours": {"Rh1": "4 B (1 at 2.13, 2 at 2.15 and 1 at 2.17 Å), 6 Rh at 2.87 to 3.04 Å and 4 Pt at 2.98 to 3.01 Å", "Rh2": "4 B at 2.10 to 2.18 Å, 4 Pt (2 at 2.87, 1 at 3.01 and 1 at 3.02 Å) and 6 Rh at 2.87 to 3.04 Å", "Pt": "4 B (2 at 2.17, 1 at 2.18 and 1 at 2.20 Å), 2 Pt at 2.86 Å and 8 Rh at 2.87 to 3.02 Å", "B1": "1 B at 1.99 Å, 4 Rh (1 at 2.13, 2 at 2.15 and 1 at 2.18 Å) and 2 Pt at 2.17 Å", "B2": "1 B at 1.99 Å, 4 Rh at 2.10 to 2.17 Å and 2 Pt at 2.18 and 2.20 Å"}, "lowest_mixture_of_other_formulas": [{"formula": "RhPtB", "space_group": "Pnma", "share_of_atoms": 0.6, "formation_energy_eV_per_atom": -0.374, "structure_is_from": "our own calculations"}, {"formula": "RhB", "space_group": "P6_3/mmc", "share_of_atoms": 0.4, "formation_energy_eV_per_atom": -0.435, "structure_is_from": "the Materials Project"}], "energy_above_that_mixture_meV_per_atom": 86}, "structure": {"cell": {"a": 9.365, "b": 5.36, "c": 5.515, "beta": 124.2}, "sites": [["Rh", "4a", 0, 0.0727, 0], ["Rh", "4a", 0.1765, 0.3975, 0.5004], ["Pt", "4a", 0.3547, 0.0718, 0.9989], ["B", "4a", 0.1027, 0.2477, 0.7827], ["B", "4a", 0.2468, 0.2569, 0.2184]], "relaxed_in": "r²SCAN", "before_relaxation": {"source": "a calculated one from the Alexandria database", "space_group": "Cc", "cell": {"a": 9.391, "b": 5.377, "c": 5.574, "beta": 123.88}, "sites": [["Rh", "4a", 0, 0.0714, 0], ["Rh", "4a", 0.1783, 0.3948, 0.5003], ["Pt", "4a", 0.3574, 0.071, 0.9985], ["B", "4a", 0.1053, 0.248, 0.7864], ["B", "4a", 0.2468, 0.2558, 0.214]]}}, "notes_on_the_results": {"notes": ["Started from a learned potential's guess instead, DFT relaxes the crystal into another form, which isn't clearly lower.", "No lower state came from starting with parallel spins.", "It has no gap, as the valence and conduction bands overlap, by at least 0.40 eV.", "With spin–orbit coupling it has no gap, as the valence and conduction bands overlap by at least 0.38 eV. Without it there is none, as they overlap by at least 0.40 eV. The two overlaps come from different k-points, so a change in them needn't all be the coupling's."]}, "run_times": {"relaxation_and_ground_state": ["The learned potential PET-MAD, first guess at the structure, which DFT may not use (10 atoms): 11 s on 4 vCPUs (AMD EPYC).", "Our DFT code, r²SCAN single point, 4 runs (10 atoms): from 19 s (300 k-points, light settings) to 30 s (72 k-points, spin-polarised) on 4 vCPUs (Intel Xeon), summing to 1.8 min.", "Our DFT code, r²SCAN single point, 6 runs (10 atoms): from 7 s (300 k-points, spin-polarised, light settings) to 17 s (9×9×9 k-mesh) on 16 vCPUs (AMD EPYC), summing to 69 s.", "Our DFT code, r²SCAN relaxation, 3 runs (10 atoms): from 6 s (5×5×5 k-mesh, 4 steps) to 18 s (7×7×7 k-mesh, 8 steps) on 16 vCPUs (AMD EPYC), summing to 35 s.", "Our DFT code, r²SCAN single point with band energies, 3 runs (10 atoms, 384 k-points): from 24 s (bands at 476 k-points) to 49 s (bands at 1,847 k-points) on 16 vCPUs, summing to 1.7 min.", "Our DFT code, r²SCAN single point with band energies (10 atoms, 384 k-points, bands at 41 k-points): 28 s on 4 vCPUs (Intel Xeon).", "Our DFT code, r²SCAN single point with density of states (10 atoms, 162 k-points, 1,296-point k-mesh for the density of states): 15 s on 16 vCPUs (AMD EPYC).", "Our DFT code, r²SCAN+SOC single point with density of states (10 atoms, 162 k-points, 1,296-point k-mesh for the density of states): 36 s on 16 vCPUs (AMD EPYC).", "Our DFT code, r²SCAN+SOC single point with band energies (10 atoms, 162 k-points, bands at 14 k-points): 16 s on 16 vCPUs (AMD EPYC).", "Together these used 82 vCPU-minutes."]}}